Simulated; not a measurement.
{"formula": "CeCuInS3", "space_group": "Cmcm", "property": "spin–orbit splittings at the band edges", "method": {"name": "r²SCAN with spin–orbit coupling", "program": "dft", "known_error": "In our tests on 11 semiconductors with no atom heavier than tellurium, r²SCAN's split-off energies were typically 5% under the measured ones (in Carrier and Wei, arXiv:cond-mat/0403409), while its gaps are usually too narrow, and its spin splittings have had only one test against measurement (Sakano et al., arXiv:1205.3005)."}, "notes": ["The bands, and so the gap, were made self-consistent with spin–orbit coupling, with no atom moved.", "The crystal has an inversion, which with time reversal keeps every level twofold, so no band's spins are split.", "Coordinates of k are in the reciprocal axes of the conventional cell.", "The remaining notes are on the crystal's structure and ground state.", "r²SCAN leaves the 4f electron of trivalent Ce at the Fermi level, which can make an insulator a metal. A partly filled 4f shell has several states in r²SCAN, and a calculation can end in one that is up to 0.1 eV per atom above the lowest.", "r²SCAN puts Cu's and Ag's filled d levels too high, so such a compound's gap is typically 0.6 to 1.1 eV too narrow, and can close."], "caution": "The crystal's structure or ground state is in some doubt; see the notes after the results.", "structure": {"cell": {"a": 3.985, "b": 13.763, "c": 10.438}, "sites": [["Ce", "4a", 0, 0, 0], ["Cu", "4c", 0, 0.4674, 0.25], ["In", "4c", 0, 0.7468, 0.25], ["S", "4c", 0, 0.063, 0.25], ["S", "8f", 0, 0.3742, 0.0681]], "relaxed_in": "r²SCAN", "starting_structure": "a calculated one from the Alexandria database"}, "values": {"r²SCAN_gap_without_the_coupling_eV": 0.44, "r²SCAN_gap_with_the_coupling_eV": 0.36, "valence_top_at": "Γ", "conduction_bottom_at": "zone-boundary point k = (0.5, 0.5, 0)", "valence_spin_splitting_meV": 0, "valence_spin_splitting_coefficient_α_eV_Å": 0, "conduction_spin_splitting_meV": 0, "conduction_spin_splitting_coefficient_α_eV_Å": 0}, "ground_state": {"method": "r²SCAN", "program": "dft", "energy_above_hull_meV_per_atom": 126, "magnetic_order": "none"}, "notes_on_the_results": {"notes": ["Without the coupling, neither edge is a threefold level that lies clear of the other bands, so no split-off energy is given.", "The remaining notes are on the crystal's structure and ground state.", "Its Ce comes out tetravalent, with no moment, which is doubtful in a compound without N, O, F or Cl: in our tests Ce was trivalent in all 30 such compounds that had a gap and a measured structure, though most of their formulas ask for that. So the real crystal, if it exists, may have moments on Ce, and then a narrower gap or none, whatever the method's usual error."]}, "run_times": {"this_property": ["r²SCAN+SOC single point with band energies (12 atoms, 81 k-points, with a search for the band edges over many further k-points): 22 s on 16 vCPUs (Intel Xeon)."]}}